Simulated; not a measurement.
{"formula": "Ta3Cr8Al", "space_group": "P3m1", "property": "relaxed structure and formation energy", "method": {"name": "r²SCAN", "program": "dft", "known_error": "On alloys and other crystals with few anions or none in our tests, it missed measured formation enthalpies by 0.05 eV per atom and volumes by 1.5% on average. Its competing phases and elements may have used any of our builds. Put on one zero, their energies agreed within 0.13 meV per atom in nine of ten, but about one magnetic run in fifty ended in another state."}, "notes": ["A learned potential took the relaxation's first steps, and DFT finished it. No distortion of lower symmetry was looked for, except any that an order of spins or orbitals brings, so the crystal may be unstable against one.", "The values with spin–orbit coupling rest on a further run, with no atom moved. All the others leave it out.", "The hull is built from a list of measured and predicted phases of these elements, in the same method. Most of those were relaxed by a learned potential and then loosely by DFT, which in a few left the potential's cell as it was.", "In our tests the cohesive energies of 22 transition metals missed by 0.4 eV per atom on average, and a compound carries its elements' errors in proportion.", "The states at the Fermi level are averaged over about 0.1 eV.", "A label such as Ta1 counts that element's sites, in the structure's order.", "The formation energy is relative to bcc Ta, antiferromagnetic bcc Cr and fcc Al.", "Our list of phases has no other structure of this formula, so none was compared.", "The relaxed crystal is itself among the listed phases, one from the Materials Project.", "r²SCAN puts the magnetic metals Cr, Fe and Co too low in energy beside many of their compounds, so one that has been made can seem unstable, most of all where that element is among its competing phases. In our tests, the formation energies of CoSb, Co₂P, Zr₂Co, HfCo₂, FeGe, FeSi and Cr₃Si lay about 0.1 to 0.2 eV per atom above measured ones, but those of Pt's alloys with Cr or Fe (CrPt₃, FePt, FePt₃ and Fe₃Pt) lay about as far below."], "structure": {"cell": {"a": 4.833, "c": 7.946}, "sites": [["Ta", "1a", 0, 0, 0], ["Ta", "1a", 0, 0, 0.3808], ["Ta", "1b", "1/3", "2/3", 0.5053], ["Cr", "1c", "2/3", "1/3", 0.4423], ["Cr", "1c", "2/3", "1/3", 0.9424], ["Cr", "3d", 0.496, 0.504, 0.1901], ["Cr", "3d", 0.8357, 0.1643, 0.6933], ["Al", "1b", "1/3", "2/3", 0.8779]], "relaxed_in": "r²SCAN", "before_relaxation": {"source": "a calculated one from the Materials Project", "space_group": "P3m1", "cell": {"a": 4.864, "c": 7.991}, "sites": [["Ta", "1a", 0, 0, 0], ["Ta", "1a", 0, 0, 0.3804], ["Ta", "1b", "1/3", "2/3", 0.5046], ["Cr", "1c", "2/3", "1/3", 0.4422], ["Cr", "1c", "2/3", "1/3", 0.9415], ["Cr", "3d", 0.4961, 0.5039, 0.19], ["Cr", "3d", 0.8359, 0.1641, 0.6929], ["Al", "1b", "1/3", "2/3", 0.8779]]}}, "values": {"formation_energy_eV_per_atom": 0.071, "energy_above_hull_meV_per_atom": 148, "cohesive_energy_eV_per_atom": 4.54, "band_gap_eV": 0.0, "states_at_fermi_level_per_eV_per_atom": 0.51, "unenhanced_sommerfeld_coefficient_mJ_per_K2_per_mol_of_atoms": 1.2, "density_g_per_cm3": 10.18, "volume_Å3_per_atom": 13.39, "magnetic_order": "none", "formation_energy_with_spin_orbit_eV_per_atom": 0.068, "band_gap_with_spin_orbit_eV": 0.0, "states_at_fermi_level_with_spin_orbit_per_eV_per_atom": 0.51, "dimensions_of_bonding": 3, "is_polar": true, "nearest_neighbours_Å": {"Cr–Cr": 2.36, "Ta–Cr": 2.8, "Cr–Al": 2.83}, "neighbours": {"Ta1": "12 Cr (3 at 2.80, 3 at 2.83 and 6 at 2.85 Å), 3 Al at 2.95 Å and 1 Ta at 3.03 Å", "Ta2": "12 Cr (3 at 2.83, 3 at 2.84 and 6 at 2.85 Å) and 4 Ta (3 at 2.96 and 1 at 3.03 Å)", "Ta3": "12 Cr (3 at 2.83, 6 at 2.84 and 3 at 2.85 Å), 3 Ta at 2.96 Å and 1 Al at 2.96 Å", "Cr1": "6 Cr (3 at 2.45 and 3 at 2.46 Å) and 6 Ta at 2.83 Å [icosahedron]", "Cr2": "6 Cr at 2.43 Å, 3 Ta at 2.83 Å and 3 Al at 2.84 Å [icosahedron]", "Cr3": "6 Cr at 2.36 to 2.47 Å, 1 Al at 2.83 Å and 5 Ta at 2.85 Å [icosahedron]", "Cr4": "6 Cr (2 at 2.38, 1 at 2.43 and 3 at 2.45 Å), 4 Ta (1 at 2.80 and 3 at 2.84 Å) and 2 Al at 2.83 Å [icosahedron]", "Al": "12 Cr (9 at 2.83 and 3 at 2.84 Å) and 4 Ta (3 at 2.95 and 1 at 2.96 Å)"}, "lowest_mixture_of_other_formulas": [{"formula": "Cr", "share_of_atoms": 0.667}, {"formula": "Ta2Al", "space_group": "P4_2/mnm", "share_of_atoms": 0.2, "formation_energy_eV_per_atom": -0.302, "structure_is_from": "the Materials Project"}, {"formula": "Ta7Al", "space_group": "F4_132", "share_of_atoms": 0.133, "formation_energy_eV_per_atom": -0.124, "structure_is_from": "our own calculations"}], "energy_above_that_mixture_meV_per_atom": 148}, "notes_on_the_results": {"notes": ["No lower state came from starting with parallel or opposed spins."]}, "run_times": {"relaxation_and_ground_state": ["r²SCAN single point, 19 runs (12 atoms): from 9 s (288 k-points, light settings) to 2.1 min (243 k-points, spin-polarised, light settings) on 4 vCPUs, summing to 11 min.", "r²SCAN single point, 2 runs (24 atoms, 144 k-points, spin-polarised, light settings): 37 to 68 s each on 16 vCPUs.", "r²SCAN single point (24 atoms, 144 k-points, spin-polarised, light settings): 5 s on one H100 GPU.", "r²SCAN relaxation, 5 runs (12 atoms): from 42 s (288 k-points, 5 steps) to 7.3 min (243 k-points, spin-polarised, 7 steps) on 4 vCPUs, summing to 12 min.", "r²SCAN single point, 3 runs (12 atoms, 240 k-points, spin-polarised, light settings): 78 s to 14 min each on 4 vCPUs, summing to 18 min.", "r²SCAN single point with band energies (12 atoms, 320 k-points, bands at 190 k-points): 32 s on 4 vCPUs (AMD EPYC 9R45).", "r²SCAN single point with density of states (12 atoms, 144 k-points, 1,152-point k-mesh for the density of states): 19 s on 4 vCPUs (Intel Xeon 6975P-C).", "r²SCAN+SOC single point with density of states (12 atoms, 144 k-points, 1,152-point k-mesh for the density of states): 2.4 min on 16 vCPUs (Intel Xeon).", "Together these used 3.9 vCPU-hours and 5 s of an H100."]}}